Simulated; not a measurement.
{"formula": "Ba3Pt2ScO9", "space_group": "P-3m1", "property": "Bader charges", "method": {"name": "r²SCAN, with Bader's analysis of the density", "program": "our DFT code", "known_error": "In our tests on over 100 crystals, our DFT code's and VASP's mean charges of an element differed by 0.01 e in the median, and by about 0.3 e at most, in perchlorates, where our DFT code's match a calculation with all the electrons."}, "notes": ["Sites are numbered by element in the order of the structure's list, and are given only where an element's atoms differ by 0.05 e or more.", "A Bader charge is not an oxidation state: in a salt it's usually smaller, and in an alloy it also counts how the atoms share the space.", "Our own script averages the atoms' charges, and gives any maximum of the density on a bond between two like atoms of a non-metal or metalloid to those atoms.", "Electrons between the atoms, as in an electride, count as an atom's unless the density has a maximum there.", "The values leave out spin–orbit coupling.", "The remaining notes are on the crystal's structure and ground state.", "Without a U, r²SCAN can turn an insulating oxide or halide with moments into a metal.", "r²SCAN can give a metal moments that are too large, or that the real one lacks, and can choose the wrong order."], "caution": "The crystal's structure or ground state is in some doubt; see the notes after the results.", "structure": {"cell": {"a": 5.752, "c": 7.056}, "sites": [["Ba", "1a", 0, 0, 0], ["Ba", "2d", "1/3", "2/3", 0.328], ["Pt", "2d", "1/3", "2/3", 0.8313], ["Sc", "1b", 0, 0, 0.5], ["O", "3e", 0.5, 0, 0], ["O", "6i", 0.1713, 0.8287, 0.6709]], "relaxed_in": "r²SCAN", "starting_structure": "a calculated one from the Alexandria database"}, "values": {"mean_charges_e": {"Ba": 1.59, "Pt": 1.73, "Sc": 2.08, "O": -1.15}, "charges_of_unlike_sites_e": {"O1": -1.11, "O2": -1.16}, "mean_basin_volumes_Å3": {"Ba": 21.0, "Pt": 11.7, "Sc": 8.2, "O": 11.9}}, "ground_state": {"method": "r²SCAN", "program": "our DFT code", "energy_above_hull_meV_per_atom": 57, "magnetic_order": "ferromagnetic"}, "notes_on_the_results": {"notes": ["The remaining notes are on the crystal's structure and ground state.", "The Pt ions lie on a symmetry axis and, by a rough count from the net moment, may have their d level partly filled. Uniform strains that split it led to no clearly lower state, but no run started from a Jahn–Teller distortion that alternates from ion to ion. So r²SCAN could have missed a gap that needs such a distortion, or an order of the orbitals or charges.", "The ground state's Fermi level lies about 0.2 eV below a gap of about 0.9 eV, with 1 hole between them for every 15 atoms.", "The moments vanish in a run with spin–orbit coupling, so the magnetic order that is given may exist only without it."]}, "run_times": {"this_property": ["Our DFT code, r²SCAN single point with Bader charges (15 atoms, 525 k-points, spin-polarised): 27 s on 16 vCPUs (AMD EPYC)."]}}